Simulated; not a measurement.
{"formula": "BaNiS2", "space_group": "P4/nmm", "property": "orbital make-up of the electronic states", "method": {"name": "r²SCAN, with Löwdin's projections of the states", "program": "our DFT code", "known_error": "In our tests on 61 crystals, our DFT code and VASP agreed within 0.05 eV on a centre and 1 point on a share nine times in ten, but another choice of orbitals often changes a share by 10 to 60% of itself, and typically moves a centre by 0.1 eV, or by 0.3 for an early metal's d and 0.7 for a metal's p."}, "notes": ["Our DFT code projects the states on free atoms' orbitals, made orthogonal by Löwdin's method, and our own script averages over energy, so counts and shares are approximate.", "A shell's centre is the mean energy of the middle 80% of its filled states, over all its element's atoms, and its marks are the means around their 10% and 90% points. Its count includes its share of the bonds, so a formally empty shell has one too.", "Energies are from the Fermi level, and states are counted down to −12 eV, or −17 for Ba 5p and S 3p. A shell may have gaps between its marks, so its centre is a mean and needn't be a level. Weight in a distant band can pull a mark far out, and the centre too.", "Densities of states are of both spins, and are converged to about 5%, except beside narrow peaks and in dips. Those at the Fermi level are averaged over about 0.1 eV, so beside a steep edge they take in its tail.", "The rest of the states lies in shells that aren't named, such as most elements' outer s, or in no orbital, as between the atoms. Most metals' empty p shells aren't projected on, so their neighbours' counts and shares take in part of that weight.", "The empty d shell of Ba is projected on for the shares, and not for the counts.", "The d shell of Ba is wide enough to take in part of the neighbours' states, so its weight at the Fermi level can be too high.", "These states are calculated without spin–orbit coupling, which would split Ba 5p.", "The remaining notes are on the crystal's structure and ground state.", "Without a U, r²SCAN can turn an insulating sulfide or selenide with moments into a metal, as r²SCAN did GaV₄S₈ in our tests, though most such metals had no gap in HSE06 either.", "r²SCAN can give a metal moments that are too large, or that the real one lacks, and can choose the wrong order."], "caution": "The crystal's structure or ground state is in some doubt; see the notes after the results.", "values": {"filled_shells": {"Ba 5p": {"electrons_per_atom": 6.0, "centre_eV": -12.75, "lower_mark_eV": -13.5, "upper_mark_eV": -11.7}, "Ni 3d": {"electrons_per_atom": 8.6, "centre_eV": -2.46, "lower_mark_eV": -4.4, "upper_mark_eV": -0.9}, "S 3p": {"electrons_per_atom": 5.1, "centre_eV": -2.98, "lower_mark_eV": -5.6, "upper_mark_eV": -1.0}}, "states_at_the_fermi_level_per_eV_per_atom": 0.3, "mean_states_per_eV_per_atom_in_ranges_from_the_fermi_level": {"−1.5 to 0 eV": 0.68, "−0.3 to 0 eV": 0.34, "0 to 0.3 eV": 0.25, "0 to 1.5 eV": 0.28}, "shares_at_the_fermi_level_percent": {"Ni 3d": 52, "S 3p": 39, "Ba 5d": 5, "the rest": 5}, "states_at_the_fermi_level_per_eV_per_atom_of_its_element": {"Ba 5d": 0.057, "Ni 3d": 0.62, "S 3p": 0.23}}, "structure": {"origin_choice": 2, "cell": {"a": 4.489, "c": 8.888}, "sites": [["Ba", "2c", 0.25, 0.25, 0.3044], ["Ni", "2c", 0.25, 0.25, 0.9168], ["S", "2a", 0.75, 0.25, 0], ["S", "2c", 0.25, 0.25, 0.6578]], "relaxed_in": "r²SCAN", "starting_structure": "a measured one from the Crystallography Open Database"}, "ground_state": {"method": "r²SCAN", "program": "our DFT code", "energy_above_hull_meV_per_atom": 22, "magnetic_order": "antiferromagnetic"}, "notes_on_the_results": {"notes": ["Within 1.5 eV of the Fermi level the density of states, per eV and atom and averaged over about 0.1 eV, is highest (1.09) at the lower end of that range. Within 1.5 eV of the Fermi level it is lowest (0.19) at +1.15 eV.", "The remaining notes are on the crystal's structure and ground state.", "In its magnetic order, a distortion strains the crystal by up to 0.3%, which is averaged out in the structure that is given."]}, "run_times": {"this_property": ["Our DFT code, r²SCAN single point with density of states, 2 runs (16 atoms, 144 k-points, 968-point k-mesh for the density of states, spin-polarised): 51 to 52 s each on 16 vCPUs (AMD EPYC).", "Of these, the runs added for the analysis of the shells used 14 vCPU-minutes.", "Of these, the runs added for the analysis of the Fermi level used 14 vCPU-minutes."]}}